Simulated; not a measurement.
{"formula": "Ba4Zn2Al3", "space_group": "C2/m", "property": "relaxed structure and formation energy", "method": {"name": "r²SCAN", "program": "dft", "known_error": "On alloys and other crystals with few anions or none in our tests, it missed measured formation enthalpies by 0.05 eV per atom and volumes by 1.5% on average. Its competing phases and elements may have used any of our builds. Put on one zero, their energies agreed within 0.13 meV per atom in nine of ten, but about one magnetic run in fifty ended in another state."}, "notes": ["A learned potential took the relaxation's first steps, and DFT finished it. No distortion of lower symmetry was looked for, except any that an order of spins or orbitals brings, so the crystal may be unstable against one.", "The hull is built from a list of measured and predicted phases of these elements, in the same method. Most of those were relaxed by a learned potential and then loosely by DFT, which in a few left the potential's cell as it was.", "The states at the Fermi level are averaged over about 0.1 eV.", "A label such as Ba1 counts that element's sites, in the structure's order.", "The formation energy is relative to bcc Ba, hcp Zn and fcc Al.", "Our list of phases has no other structure of this formula, so none was compared."], "caution": "Some of these results are doubtful; see the notes after them.", "values": {"formation_energy_eV_per_atom": -0.207, "energy_above_hull_meV_per_atom": 50, "cohesive_energy_eV_per_atom": 2.64, "band_gap_eV": 0.0, "states_at_fermi_level_per_eV_per_atom": 0.76, "unenhanced_sommerfeld_coefficient_mJ_per_K2_per_mol_of_atoms": 1.78, "density_g_per_cm3": 4.34, "volume_Å3_per_atom": 32.34, "magnetic_order": "antiferromagnetic", "kind_of_order_is_decided_in_this_method": true, "net_moment_μB_per_formula_unit": 0.0, "dimensions_of_bonding": 3, "is_polar": false, "nearest_neighbours_Å": {"Zn–Al": 2.64, "Al–Al": 2.69, "Ba–Zn": 3.43}, "neighbours": {"Ba1": "3 Zn (1 at 3.55 and 2 at 3.58 Å), 4 Al (2 at 3.63, 1 at 3.70 and 1 at 4.07 Å) and 7 Ba at 3.85 to 4.34 Å", "Ba2": "2 Zn at 3.43 and 3.51 Å, 6 Al (2 at 3.58, 2 at 3.70 and 2 at 3.76 Å) and 6 Ba at 3.63 to 4.34 Å", "Zn": "4 Al (2 at 2.64 and 2 at 2.71 Å), 1 Zn at 3.25 Å and 5 Ba at 3.43 to 3.58 Å", "Al1": "2 Al at 2.69 Å, 4 Zn at 2.71 Å and 4 Ba at 3.76 Å", "Al2": "2 Zn at 2.64 Å, 1 Al at 2.69 Å and 7 Ba (2 at 3.58, 2 at 3.63 and 3 at 3.70 Å)"}, "lowest_mixture_of_other_formulas": [{"formula": "Ba4Al5", "space_group": "P6_3/mmc", "share_of_atoms": 0.6, "formation_energy_eV_per_atom": -0.292, "structure_is_from": "the Materials Project"}, {"formula": "Ba2Zn3", "space_group": "Immm", "share_of_atoms": 0.333, "formation_energy_eV_per_atom": -0.215, "structure_is_from": "Alexandria"}, {"formula": "Ba2Zn", "space_group": "I4/mmm", "share_of_atoms": 0.067, "formation_energy_eV_per_atom": -0.149, "structure_is_from": "the Materials Project"}], "energy_above_that_mixture_meV_per_atom": 50}, "structure": {"cell": {"a": 17.439, "b": 4.34, "c": 8.005, "beta": 106.06}, "sites": [["Ba", "4i", 0.2418, 0, 0.1975], ["Ba", "4i", 0.4208, 0, 0.6069], ["Zn", "4i", 0.4137, 0, 0.0413], ["Al", "2a", 0, 0, 0], ["Al", "4i", 0.088, 0, 0.7726]], "relaxed_in": "r²SCAN", "before_relaxation": {"source": "a calculated one from the Alexandria database", "space_group": "C2/m", "cell": {"a": 17.649, "b": 4.353, "c": 8.014, "beta": 106.26}, "sites": [["Ba", "4i", 0.2424, 0, 0.2016], ["Ba", "4i", 0.4226, 0, 0.6125], ["Zn", "4i", 0.4113, 0, 0.0386], ["Al", "2a", 0, 0, 0], ["Al", "4i", 0.0893, 0, 0.7709]]}}, "notes_on_the_results": {"notes": ["Only some starts reach its moments, and DFT often gives such a metal moments that the real one lacks, so this one's may not be real."]}, "run_times": {"relaxation_and_ground_state": ["The learned potential PET-MAD, first guess at the structure, which DFT may not use (9 atoms): 20 s on 4 vCPUs (AMD EPYC).", "r²SCAN single point, 3 runs (9 atoms): from 9 s (120 k-points, light settings) to 23 s (36 k-points, spin-polarised) on 4 vCPUs (AMD EPYC), summing to 44 s.", "r²SCAN single point, 10 runs: from 10 s (9 atoms, 135 k-points, spin-polarised, light settings) to 64 s (18 atoms, 216 k-points, spin-polarised) on 16 vCPUs (AMD EPYC), summing to 4.0 min.", "r²SCAN relaxation, 2 runs (9 atoms): 11 s (135 k-points, 6 steps) and 17 s (360 k-points, 4 steps) on 16 vCPUs (AMD EPYC).", "r²SCAN single point with band energies (18 atoms, 216 k-points, bands at 131 k-points, spin-polarised): 1.9 min on 16 vCPUs (AMD EPYC).", "Together these used 1.8 vCPU-hours."]}}